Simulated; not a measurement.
{"material": "amorphous Si₇₀La₂₅Zr₅ oxide", "nominal_atomic_percent": {"La": 8.7, "O": 65.22, "Si": 24.35, "Zr": 1.74}, "how_its_cells_were_made": "The learned potential PET-MAD-S 1.6 cooled 6 melts of about 99 atoms (starting temperature 4000 to 4500 K) at 87 to 99 K/ps, with its pressure corrected to DFT's, to 45% of their starting temperature, and then to 300 K in a few ps. VASP, in r²SCAN+rVV10 without spin, then relaxed each glass's atoms and volume at 0 K. Springs kept the hot anions from pairing. So fast a quench leaves more disorder than a real glass has, and the composition may really crystallise or unmix.", "cell": "Number 3 of 6. One cell's values scatter about the glass's.", "atoms_in_the_cell": {"La": 8, "O": 64, "Si": 24, "Zr": 2}, "structure": {"method": "A learned potential's quench, last relaxed in r²SCAN+rVV10 by our DFT code.", "cubic_cell_side_angstrom": 11.159, "positions_angstrom": {"La": [[7.19, 2.88, 7.1], [6.74, 10.25, 8.2], [1.03, 4.63, 8.7], [0.94, 9.72, 1.95], [10.71, 5.93, 1.34], [3.65, 1.44, 6.44], [4.79, 3.09, 2.73], [3.49, 8.08, 7.62]], "O": [[2.57, 9.3, 11.04], [5.47, 5.0, 8.84], [3.09, 0.67, 10.14], [0.05, 1.7, 5.82], [3.97, 5.13, 11.06], [2.97, 2.8, 0.56], [6.74, 3.84, 3.42], [4.62, 1.16, 4.21], [10.44, 2.78, 8.26], [1.56, 0.56, 1.07], [5.61, 0.95, 7.33], [5.91, 0.91, 2.06], [4.74, 6.18, 6.46], [9.24, 2.87, 3.15], [7.22, 0.9, 4.35], [0.56, 7.26, 3.09], [7.25, 5.84, 6.48], [9.06, 7.79, 6.47], [4.29, 9.77, 9.02], [0.93, 2.29, 10.18], [8.03, 6.57, 9.38], [1.76, 2.59, 7.5], [8.55, 3.8, 5.43], [3.01, 5.3, 7.98], [8.97, 5.48, 3.62], [2.69, 10.18, 6.57], [7.43, 10.21, 1.13], [9.45, 9.71, 8.31], [1.39, 5.02, 11.11], [6.47, 0.99, 10.65], [2.83, 4.73, 2.21], [5.74, 9.92, 3.63], [5.91, 8.23, 7.26], [8.29, 0.76, 6.81], [8.39, 2.5, 0.55], [0.37, 9.72, 9.87], [7.51, 9.78, 5.5], [6.8, 8.83, 10.03], [6.21, 6.34, 11.08], [6.24, 7.56, 4.75], [1.91, 7.55, 9.15], [9.94, 9.63, 1.7], [10.43, 7.29, 8.69], [7.98, 8.6, 3.11], [0.52, 4.03, 3.32], [0.27, 0.33, 7.98], [0.27, 9.01, 6.83], [4.84, 3.53, 6.78], [8.38, 7.7, 0.67], [7.89, 2.84, 9.31], [10.82, 3.19, 1.1], [0.02, 6.33, 5.6], [0.93, 10.55, 4.62], [9.61, 11.08, 4.62], [0.16, 1.38, 3.2], [9.6, 5.14, 7.62], [2.24, 5.69, 4.5], [6.02, 3.62, 11.09], [1.97, 8.16, 5.14], [2.97, 3.15, 4.24], [4.81, 10.38, 0.43], [9.76, 0.58, 10.04], [0.59, 7.77, 0.4], [10.04, 5.02, 10.17]], "Si": [[4.48, 4.91, 7.49], [1.32, 8.46, 10.3], [2.7, 4.43, 0.6], [2.09, 4.33, 3.66], [10.53, 10.71, 9.09], [8.29, 3.99, 3.82], [7.16, 2.5, 10.71], [1.43, 9.55, 5.83], [6.17, 6.97, 6.28], [8.46, 9.07, 1.62], [7.31, 7.44, 10.56], [10.09, 8.4, 7.52], [5.87, 0.37, 3.63], [1.11, 6.87, 4.55], [10.75, 2.81, 2.64], [6.19, 11.13, 0.73], [2.05, 1.54, 11.08], [6.89, 8.92, 4.24], [9.45, 5.98, 8.98], [3.69, 10.33, 10.4], [0.32, 1.86, 7.44], [5.46, 5.04, 10.47], [11.02, 0.67, 4.61], [8.2, 0.1, 5.38]], "Zr": [[9.2, 5.86, 5.73], [9.98, 2.57, 10.38]]}}, "density": {"method": "The volume that VASP's r²SCAN+rVV10 gave after the learned potential's quench.", "known_error": "It was 4% from the measured density (root mean square) in 45 oxide glasses and dense films.", "g_per_cm3": 3.58}, "thermal_conductivity": {"method": "Calculated by the harmonic theory of Allen and Feldman, in r²SCAN+rVV10 without spin, by our plane-wave PAW DFT code. That relaxed the cell's atoms again at its volume, to 0.003 eV/Å, and found its force constants by perturbation theory, at 500 eV and Γ. They were interpolated to 4×4×4 wavevectors, with the long-ranged forces of the Born charges. A mode's diffusivity sums its couplings to the others by the heat flux, and we gave that sum's delta function a Gaussian's standard deviation of 1.4 meV, which is four spacings of the lower half of the modes. The modes have Bose–Einstein statistics, and the structure is frozen at every temperature. Anharmonicity, the long free paths of sound waves, any electrons' heat and a film's interfaces are left out.", "known_error": "It usually reads low, and it failed its check on films. For about 55 bulk oxide glasses at room temperature, it gave a median 0.8 of the measured value, and 0.65 to 1.1 for eight in ten. About a quarter of those were measured as diffusivities, which we multiplied by our own heat capacities. For 19 oxide and nitride films the median was 0.8 too, but that range was 0.5 to 1.6, and it predicted the changes between one laboratory's films no better than assuming none. In–Zn and In–Ga–Zn oxides read 0.45 to 0.75, and no oxide of Hf or Zr could be checked. Other temperatures are nearly unchecked, and the cold values can be much lower still, as Si₃N₄'s was at 100 K.", "at_300_k_w_per_m_k": 0.717, "along_x_y_and_z_at_300_k_w_per_m_k": [0.681, 0.794, 0.676], "by_temperature_w_per_m_k": {"100 K": 0.38, "150 K": 0.51, "200 K": 0.602, "250 K": 0.668, "300 K": 0.717, "400 K": 0.786, "500 K": 0.829, "600 K": 0.857}}, "dielectric_response": {"method": "Perturbation theory in r²SCAN+rVV10 by our DFT code, on a shifted 2×2×2 mesh, with the ions' part from the harmonic modes at Γ. One soft mode can dominate that part in a cell.", "known_error": "These weren't themselves checked against measurements. In 356 oxide cells both constants were a median 2% above those of a method in VASP, whose static constant erred by about 25% against measured oxides. That one was 1.6 to 1.8 times too high for five of nine films with much La or Zr, and only 0.4 to 0.6 of the four highest measured constants, those of Nb₂O₅, SrTa₂O₆, LaLuO₃ and a bismuth borate.", "electronic_dielectric_constant": 2.8, "static_dielectric_constant": 9.35, "mean_born_charges_e": {"La": 3.94, "O": -1.87, "Si": 3.28, "Zr": 4.59}}, "run_times": ["r²SCAN+rVV10 relaxation, perturbation theory with a field and Allen–Feldman sums in our DFT code (98 atoms): 472 s on 16 vCPUs (AMD EPYC)."]}